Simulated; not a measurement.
{"formula": "YRhZn", "space_group": "Cmcm", "property": "a calculation that gave no result", "of": {"calculation": "a search for hops in a learned potential", "settings": {"ion": "Y", "by": "vacancy"}}, "method": {"name": "a search for hops in a learned potential, for the crystal as relaxed in r²SCAN", "program": "UPET 0.3.1, and the DFT code"}, "caution": "The crystal's structure or ground state is in some doubt; see the notes after the results.", "structure": {"cell": {"a": 4.118, "b": 9.812, "c": 5.568}, "sites": [["Y", "4c", 0, 0.2912, 0.25], ["Rh", "4c", 0, 0.5848, 0.25], ["Zn", "4a", 0, 0, 0]], "relaxed_in": "r²SCAN", "starting_structure": "a calculated one from the Alexandria database"}, "ground_state": {"method": "r²SCAN", "program": "dft", "energy_above_hull_meV_per_atom": 16, "magnetic_order": "none"}, "notes_on_the_results": {"notes": ["No barrier is given for Y by vacancies in all three directions, since the lowest path that was found between Y's own sites needs a hop of 5.32 Å, while Zn's lie 3.18 Å from them, so that a cycle of jumps through those, which isn't tried, may be lower. So DFT had no sound path to calculate. The search ran in the learned potential PET-MAD, in a supercell of 48 atoms that repeats every 9.9 Å, with the crystal's lattice held. The vacancy and its saddles were then relaxed again in a cell of 288 atoms (19.4 Å), whose energies are given. Energies are counted from the vacancy's lowest form. The lowest hops are one of 3.56 Å, with its saddle at 1.33 eV; one of 5.32 Å along ⟨110⟩, at 2.00 eV (4.80 in the smaller cell); one of 4.12 Å along a, at 2.42 eV. Of 5 candidate hops, 3 were followed to a saddle. As the potential relaxes them, without DFT, the hops that it followed to a saddle cross the crystal in all three directions at 2.00 eV, which fails a check and may be far off. That figure doesn't count as a value. Every barrier, place, length and energy here, but the perfect crystal's, comes from structures that the learned potential relaxed and DFT didn't. In the supercell the potential has 1.32 eV for the saddle that limits its own easiest path, and on the same structures, with no atom moved, a second potential, PET-OMat, has 1.44 eV.", "The remaining notes are on the crystal's structure and ground state.", "The crystal lies 16 meV per atom above another structure of this formula, one from the Materials Project in space group Pnma."]}, "run_times": {"this_calculation": ["The learned potential PET-MAD, relaxations and nudged elastic bands for a vacancy's hops (47 atoms, at least 3 paths, minima and saddles relaxed again with 287 atoms): 8.7 min on 16 vCPUs (AMD EPYC)."]}}